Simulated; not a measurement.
{"formula": "Fr3KCl4", "space_group": "Cmmm", "property": "refractive index and optical absorption", "method": {"name": "r²SCAN+rVV10 by independent particles, moved to HSE06's gap, without excitons, local fields, phonons or spin–orbit coupling", "program": "dft", "known_error": "In our tests on 54 crystals with direct gaps over 1.2 eV, it missed the refractive index measured below the gap by 3% on average, while Abbe numbers were about a quarter too high, and absorption near the edge was often only half the measured."}, "notes": ["The onsets rest on HSE06's gap, which is too narrow in such halides, and leave out excitons, which lower a real edge and so take back part of that error. In our tests on five, that gap lay from 1.5 eV under the measured edge of absorption to 0.3 above it.", "The remaining notes are on the crystal's structure and ground state.", "Nearly all the compounds of Fr from which the hull is built are copies of like elements' compounds, so a missing competing phase is likelier than usual.", "The gap of a halide in r²SCAN+rVV10 is typically 25 to 35% too narrow, by our tests.", "With spin–orbit coupling a gap in r²SCAN+rVV10 is usually too narrow, so it needn't be nearer the real one than the gap without."], "caution": "Some of these results are doubtful; see the notes after them.", "structure": {"cell": {"a": 9.797, "b": 13.759, "c": 4.837}, "sites": [["Fr", "2a", 0, 0, 0], ["Fr", "4f", 0.25, 0.25, 0.5], ["K", "2b", 0.5, 0, 0], ["Cl", "4h", 0.2724, 0, 0.5], ["Cl", "4i", 0, 0.264, 0]], "relaxed_in": "r²SCAN+rVV10", "starting_structure": "a guess, made by putting other elements into another crystal's structure, with its cell estimated from like compounds, by learned potentials and a fit to DFT's volumes"}, "values": {"refractive_index_at_long_wavelengths": 1.6, "electronic_permittivity": 2.57, "refractive_index_at_589_nm": 1.62, "birefringence_at_long_wavelengths": 0.001, "birefringence_at_589_nm": 0.001, "abbe_number": 47, "onset_of_direct_absorption_at_1_per_μm_eV": 5.68, "onset_above_band_gap_eV": 0.21, "onset_of_direct_absorption_at_10_per_μm_eV": 6.57, "direct_absorption_at_589_nm_per_μm": 0, "efficiency_of_an_ideal_solar_cell_0.5_μm_thick_by_direct_absorption_percent": 0.0}, "ground_state": {"method": "r²SCAN+rVV10", "program": "dft", "energy_above_hull_meV_per_atom": 60, "magnetic_order": "none"}, "notes_on_the_results": {"notes": ["Every transition is moved up by 0.80 eV, which makes the least direct gap 5.57 eV, as in HSE06. The band gap in HSE06 is 5.46 eV, and without phonons nothing is absorbed between the two.", "The transition across r²SCAN+rVV10's least direct gap, at Γ, is weak: its Kane energy 2|p|²/m is 0.92 eV, as a mean over polarisations (0.00 along a, 2.8 along b and 0.00 along c). The first transition at that point whose mean Kane energy is 1 eV or more lies 0.06 eV higher.", "Some polarisation reaches 1 per μm at 5.62 eV, and at 5.73 eV all of them do, a spread of 0.10 eV. By axis, it is first reached at 5.73 eV along a, 5.62 eV along b and 5.69 eV along c.", "Up to 13 eV, the mean ε₂, smoothed by 0.1 eV, has peaks of 2.4 at 8.8 eV, 3.5 at 10.7 eV and 3.4 at 11.8 eV.", "Spin–orbit coupling, which is left out, narrows the least direct gap by 0.19 eV, and may move the onsets by as much."]}, "run_times": {"this_property": ["HSE06 single point with band energies (8 atoms, 16 k-points, bands at 1 k-point): 7 s on 16 vCPUs (AMD EPYC).", "r²SCAN+rVV10 single point with independent-particle optics, 2 runs (8 atoms, 54 k-points): 41 s (1 k-point for the optics, 29 empty bands) and 4.9 min (55 empty bands, k·p interpolation between the k-points) on 4 vCPUs (Intel Xeon).", "Together these used 24 vCPU-minutes."]}}